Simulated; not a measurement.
{"material": "amorphous SiO₂/largely crystalline HfO₂ with an oxide layer of 50% Ca and 50% Pr", "family": "dipole layers between amorphous silica and largely crystalline hafnia", "design": {"dopant": "Pr", "codopant": "Ca", "share": 50}, "added_cations_1e14_per_cm2": {"Ca": 3.63, "Pr": 3.63}, "method": "Learned potentials made this structure. NEP89 quenched the two films, and PET-MAD relaxed them, and then, with every mass set to 25 u, melted the middle of the stack at 5000 K, held it at 3200 K for 4.5 ps, cooled it to 1400 K in 9 ps and then to 100 K, and relaxed it. r²SCAN in our DFT code at 500 eV (PAW, Γ point, dipole correction) then relaxed it for up to 12 steps, towards 0.12 eV/Å. Atoms tagged 0 stayed where the potentials put them, and those tagged 2 moved as one body. The undoped stacks' and crystalline oxides' values were calculated beforehand in our DFT code, with the same PAW files. A threshold shift is the vacuum step of a blank, which is the same stack with a layer of HfO₂, less this stack's. The learned potential is poor for open 4f shells, so it melted La in place of Pr, and only the DFT relaxation tells the two apart. There Pr is trivalent, with its 4f electrons held in the core, so their levels are left out of the gap.", "check_against_measurements": "This method missed its check: for six elements, differences between mean shifts were 0.32 V off, where 0.25 was allowed and predicting no change gives 0.44. That supports a large change's direction, and not its size. The other quantities are unchecked. No measured shift was compared for Ca. No measured shift was compared for Pr.", "limits": "There is no silicon channel, gate metal or fixed charge, and the layer was put at the interface by hand. The potentials have no explicit long-range electrostatics. PET-MAD's energies favour large dipoles more than r²SCAN's do, so it probably exaggerates differences between layers. The slab's free faces can set its gap. The melt's height is fixed by an assumed volume for each oxide, which the added thickness mostly repeats.", "note": "This is one small glass. Its step scatters from glass to glass by 0.6 to 1.2 V, depending on the layer, so only the mean of many is a prediction. A state's shares are as our DFT code divides it among the atoms, and another division would give other shares.", "caution": "Some of these results are doubtful; see the notes after them.", "zero_of_the_shifts": "The blank only adds HfO₂ to HfO₂, which should shift nothing, yet its vacuum step lies 0.26 ± 0.05 V from that of the stack with no layer, for an unknown cause. So the zero of these shifts is unsure by about that much, and those from the blank were mostly more negative than the measured ones.", "threshold_shift_of_all_cells_V": {"mean": -0.807, "standard_error": 0.086, "cells": 125, "mean_from_the_stack_with_no_layer": -0.549}, "r2SCAN": {"vacuum_step_hafnia_less_silica_eV": -0.625, "slab_gap_eV": 4.061, "highest_filled_state_shares": {"O": 0.94, "Si": 0.02, "Hf": 0.03, "Ca": 0.01, "Pr": 0.01}, "lowest_empty_state_shares": {"O": 0.65, "Si": 0.13, "Hf": 0.05, "Ca": 0.08, "Pr": 0.09}, "threshold_shift_V": -1.76, "largest_force_left_eV_per_angstrom": 0.067, "dopants": {"Ca": {"effective_coordination_number": 4.83, "oxygen_bond_angstrom": 2.299, "share_of_its_oxygens_on_Si": 0.55, "share_of_its_oxygens_on_Hf": 0.5}, "Pr": {"effective_coordination_number": 5.08, "oxygen_bond_angstrom": 2.379, "share_of_its_oxygens_on_Si": 0.4, "share_of_its_oxygens_on_Hf": 0.65}}, "Si_O_Si_bridges": 42, "oxygens_on_one_Si": 12, "O_O_bonds": 0}, "structure_from_the_learned_potentials": {"cell_angstrom": [10.5, 10.5, 29.0], "elements": "O Si Si Si O O O Si O O O Si Si O Si O Si Si Si O Si O O Si O O O Si Si O O O O O Si O O Si O O Si O O O O Si O O Si O O O O Si O Si O O O Si Si O O Si O O O O O O O O Hf O O Hf O O O O Hf O O Hf Hf O Hf O O O Hf O Hf O O O O O Hf O Hf O O O Hf O O Hf O O Hf Hf O O Hf O O O O Hf Hf O O O O Hf O Hf O O Hf O O O Hf O O O Hf O Hf O O Hf Ca Pr O Pr O O O Ca Pr O O O Ca O O O Ca Pr", "tags": "111000111110010001101110010110011100010110000011001010110000011100100001212122111212211222111112212121112212111121222211221111222212112222221121111111111111111111", "positions_angstrom": [[3.806, 3.63, 12.353], [4.447, 4.545, 11.236], [6.654, 7.036, 9.068], [1.159, 3.825, 5.928], [6.919, 7.622, 5.944], [6.469, 1.469, 6.165], [10.382, 4.159, 9.886], [10.026, 4.444, 11.467], [0.061, 7.963, 15.828], [8.111, 1.133, 11.428], [3.912, 8.772, 10.985], [8.874, 3.632, 6.254], [10.361, 4.846, 8.429], [3.04, 0.785, 11.11], [3.841, 4.795, 5.732], [1.033, 4.197, 7.515], [7.846, 0.888, 6.843], [8.261, 1.46, 9.8], [4.071, 10.22, 10.163], [4.77, 3.497, 5.333], [7.439, 4.472, 10.422], [9.852, 1.157, 9.704], [6.976, 6.352, 14.738], [8.081, 8.376, 6.828], [1.217, 0.791, 8.165], [8.528, 5.08, 11.453], [1.856, 8.238, 7.346], [5.408, 6.9, 14.618], [0.396, 0.019, 9.289], [8.982, 2.022, 6.547], [10.392, 9.069, 8.798], [6.066, 4.268, 11.267], [6.092, 7.502, 10.507], [5.283, 7.711, 13.122], [2.26, 1.358, 7.062], [3.602, 4.779, 7.331], [3.718, 9.927, 8.556], [9.27, 1.573, 12.578], [2.317, 4.683, 5.14], [7.814, 3.027, 9.765], [1.693, 0.244, 11.936], [7.567, 8.204, 8.387], [1.594, 2.268, 5.914], [10.159, 4.002, 5.302], [4.715, 6.122, 5.41], [6.066, 3.047, 6.216], [4.04, 6.124, 11.446], [5.45, 0.452, 10.333], [0.318, 7.854, 7.821], [0.245, 6.421, 8.595], [2.492, 8.408, 16.163], [8.157, 9.908, 6.287], [0.254, 0.888, 12.436], [4.162, 3.597, 8.274], [9.765, 3.117, 12.36], [4.853, 7.577, 11.571], [7.372, 3.883, 5.692], [3.384, 2.216, 7.875], [7.768, 0.681, 8.428], [3.17, 9.232, 7.179], [5.41, 7.195, 6.42], [3.971, 4.041, 9.778], [7.376, 5.616, 9.308], [1.548, 7.323, 15.453], [5.585, 6.609, 7.935], [2.811, 0.039, 6.286], [1.096, 9.897, 10.638], [9.612, 7.793, 6.7], [8.996, 4.578, 7.576], [4.389, 8.449, 6.488], [5.712, 3.369, 7.788], [1.776, 7.212, 13.851], [4.273, 0.07, 23.432], [7.672, 9.19, 15.747], [5.745, 0.071, 22.047], [5.862, 8.864, 17.587], [2.98, 8.827, 23.804], [8.265, 7.069, 21.852], [9.184, 7.903, 13.351], [7.351, 10.418, 18.112], [6.926, 0.473, 15.146], [8.268, 3.57, 21.854], [7.155, 8.807, 20.297], [4.273, 3.57, 23.434], [6.857, 5.323, 22.338], [1.426, 6.794, 18.331], [0.218, 5.291, 17.592], [5.74, 7.071, 22.044], [0.174, 1.82, 23.855], [0.173, 8.821, 23.857], [5.977, 1.534, 18.246], [9.484, 1.717, 19.568], [8.509, 3.564, 19.565], [5.45, 0.54, 13.908], [6.957, 1.683, 20.13], [3.02, 0.071, 21.846], [5.421, 8.819, 23.86], [2.199, 8.849, 20.054], [9.525, 3.57, 23.435], [2.108, 9.824, 13.15], [1.606, 5.325, 22.333], [4.886, 10.249, 18.99], [4.158, 2.37, 18.681], [5.325, 0.096, 16.575], [1.61, 1.822, 22.331], [0.489, 7.074, 22.042], [7.222, 7.234, 18.092], [6.86, 1.82, 22.34], [5.596, 4.992, 16.824], [1.909, 1.824, 20.186], [5.854, 5.705, 18.62], [8.431, 7.244, 19.756], [5.745, 3.571, 22.047], [7.11, 5.465, 20.226], [1.609, 8.823, 22.33], [0.494, 0.072, 22.041], [0.171, 5.322, 23.857], [5.418, 5.322, 23.86], [2.028, 0.218, 17.907], [3.055, 0.157, 19.577], [9.523, 7.071, 23.434], [8.271, 0.064, 21.854], [4.157, 5.141, 19.481], [9.522, 3.559, 17.657], [4.627, 7.467, 18.62], [8.39, 0.0, 19.784], [3.018, 3.573, 21.85], [9.528, 0.068, 23.433], [8.231, 5.323, 23.808], [8.234, 1.823, 23.809], [2.886, 6.92, 19.655], [2.978, 5.327, 23.804], [1.801, 5.277, 20.324], [4.31, 5.71, 14.57], [6.858, 8.821, 22.337], [3.013, 7.08, 21.848], [0.492, 3.573, 22.042], [2.981, 1.824, 23.803], [4.27, 7.072, 23.432], [5.421, 1.82, 23.86], [2.862, 3.598, 19.737], [9.586, 8.869, 19.325], [8.231, 8.82, 23.81], [8.64, 7.56, 15.17], [0.593, 1.928, 18.034], [3.51, 4.064, 16.29], [2.907, 2.204, 15.404], [3.371, 10.448, 15.208], [9.234, 5.838, 16.28], [0.617, 5.428, 12.07], [9.519, 5.508, 19.308], [0.843, 8.854, 17.831], [7.63, 4.203, 16.04], [6.907, 3.625, 18.435], [8.478, 1.35, 13.968], [6.813, 2.068, 16.358], [5.243, 1.743, 12.081], [1.58, 5.697, 15.898], [5.237, 7.99, 15.828], [1.737, 3.862, 18.033], [2.462, 5.136, 13.385], [0.471, 7.849, 12.19]]}, "structure_after_r2SCAN": {"cell_angstrom": [10.5, 10.5, 29.0], "elements": "O Si Si Si O O O Si O O O Si Si O Si O Si Si Si O Si O O Si O O O Si Si O O O O O Si O O Si O O Si O O O O Si O O Si O O O O Si O Si O O O Si Si O O Si O O O O O O O O Hf O O Hf O O O O Hf O O Hf Hf O Hf O O O Hf O Hf O O O O O Hf O Hf O O O Hf O O Hf O O Hf Hf O O Hf O O O O Hf Hf O O O O Hf O Hf O O Hf O O O Hf O O O Hf O Hf O O Hf Ca Pr O Pr O O O Ca Pr O O O Ca O O O Ca Pr", "tags": "111000111110010001101110010110011100010110000011001010110000011100100001212122111212211222111112212121112212111121222211221111222212112222221121111111111111111111", "positions_angstrom": [[3.902, 3.549, 12.306], [4.522, 4.522, 11.229], [6.677, 7.018, 9.048], [1.159, 3.825, 5.928], [6.919, 7.622, 5.944], [6.469, 1.469, 6.165], [10.403, 4.143, 9.874], [10.067, 4.506, 11.446], [0.48, 7.9, 15.576], [8.223, 1.17, 11.438], [3.961, 8.726, 10.978], [8.874, 3.632, 6.254], [10.361, 4.846, 8.429], [3.17, 0.77, 11.029], [3.841, 4.795, 5.732], [1.033, 4.197, 7.515], [7.846, 0.888, 6.843], [8.287, 1.459, 9.792], [4.163, 10.168, 10.141], [4.77, 3.497, 5.333], [7.495, 4.487, 10.389], [9.868, 1.156, 9.661], [7.376, 6.234, 14.399], [8.081, 8.376, 6.828], [1.217, 0.791, 8.165], [8.586, 5.168, 11.374], [1.856, 8.238, 7.346], [5.781, 6.728, 14.466], [0.408, 0.016, 9.283], [8.982, 2.022, 6.547], [10.392, 9.069, 8.798], [6.139, 4.249, 11.248], [6.152, 7.493, 10.48], [5.485, 7.666, 13.062], [2.26, 1.358, 7.062], [3.602, 4.779, 7.331], [3.718, 9.927, 8.556], [9.441, 1.646, 12.52], [2.317, 4.683, 5.14], [7.854, 3.027, 9.75], [1.816, 0.317, 11.877], [7.567, 8.204, 8.387], [1.594, 2.268, 5.914], [10.159, 4.002, 5.302], [4.715, 6.122, 5.41], [6.066, 3.047, 6.216], [4.117, 6.097, 11.404], [5.573, 0.348, 10.269], [0.318, 7.854, 7.821], [0.245, 6.421, 8.595], [2.941, 8.356, 15.859], [8.157, 9.908, 6.287], [0.49, 1.182, 12.262], [4.162, 3.597, 8.274], [9.712, 3.249, 12.409], [4.938, 7.539, 11.562], [7.372, 3.883, 5.692], [3.384, 2.216, 7.875], [7.768, 0.681, 8.428], [3.17, 9.232, 7.179], [5.41, 7.195, 6.42], [4.011, 4.025, 9.779], [7.389, 5.593, 9.245], [1.969, 7.301, 15.164], [5.585, 6.609, 7.935], [2.811, 0.039, 6.286], [1.154, 9.937, 10.62], [9.612, 7.793, 6.7], [8.996, 4.578, 7.576], [4.389, 8.449, 6.488], [5.712, 3.369, 7.788], [2.21, 7.179, 13.568], [4.892, 0.002, 23.062], [7.975, 9.066, 15.472], [6.365, 0.003, 21.677], [6.416, 8.768, 17.348], [3.6, 8.76, 23.434], [8.885, 7.001, 21.482], [9.546, 7.896, 13.122], [7.876, 10.413, 17.731], [7.166, 0.353, 14.915], [8.888, 3.502, 21.484], [7.709, 8.735, 19.897], [4.893, 3.503, 23.064], [7.477, 5.255, 21.968], [1.941, 6.721, 17.993], [0.686, 5.228, 17.227], [6.36, 7.004, 21.674], [0.794, 1.752, 23.485], [0.793, 8.754, 23.487], [6.472, 1.499, 17.953], [10.123, 1.582, 19.024], [9.121, 3.386, 19.151], [5.669, 0.508, 13.701], [7.616, 1.673, 19.773], [3.639, 0.004, 21.476], [6.04, 8.751, 23.49], [2.727, 8.782, 19.693], [10.144, 3.502, 23.065], [2.179, 9.906, 13.107], [2.226, 5.257, 21.963], [5.453, 10.29, 18.78], [4.675, 2.396, 18.236], [5.692, -0.08, 16.325], [2.23, 1.754, 21.961], [1.109, 7.006, 21.672], [7.806, 7.135, 17.707], [7.48, 1.753, 21.97], [6.187, 4.893, 16.449], [2.504, 1.737, 19.836], [6.421, 5.622, 18.236], [8.975, 7.154, 19.395], [6.364, 3.504, 21.678], [7.621, 5.429, 19.865], [2.229, 8.755, 21.96], [1.114, 0.004, 21.671], [0.791, 5.254, 23.487], [6.038, 5.254, 23.49], [2.632, 0.121, 17.505], [3.581, 0.078, 19.238], [10.142, 7.003, 23.064], [8.891, -0.003, 21.484], [4.586, 5.058, 18.789], [10.053, 3.464, 17.19], [5.242, 7.439, 18.446], [8.972, -0.062, 19.383], [3.637, 3.505, 21.48], [10.147, 0.0, 23.064], [8.851, 5.255, 23.438], [8.854, 1.755, 23.439], [3.432, 6.849, 19.28], [3.597, 5.259, 23.434], [2.391, 5.218, 19.977], [4.678, 5.537, 14.353], [7.478, 8.753, 21.968], [3.633, 7.012, 21.478], [1.112, 3.505, 21.672], [3.601, 1.756, 23.433], [4.89, 7.005, 23.063], [6.041, 1.753, 23.49], [3.356, 3.527, 19.371], [10.118, 8.78, 18.968], [8.851, 8.752, 23.44], [9.011, 7.46, 14.916], [1.247, 1.886, 17.217], [4.03, 4.026, 16.125], [2.937, 2.176, 15.376], [3.656, 10.471, 15.085], [9.703, 5.731, 15.889], [0.736, 5.416, 12.004], [10.05, 5.389, 18.951], [1.366, 8.796, 17.558], [8.147, 4.037, 15.648], [7.503, 3.553, 18.062], [8.797, 1.326, 13.951], [7.01, 2.022, 16.012], [5.382, 1.737, 11.941], [2.039, 5.658, 15.583], [5.682, 7.72, 15.747], [2.201, 3.828, 17.714], [2.557, 4.99, 13.379], [0.852, 7.812, 11.962]]}, "notes_on_the_results": {"known_limit": "Where our DFT code holds a lanthanide's 4f shell in the core, it uses pslibrary's PAW files with an added f projector. That projector was set by agreement with VASP, so a repeat in VASP isn't wholly independent. "}, "run_times": ["melt and quench of 2 cells with the learned potential PET-MAD, 64 runs (162 atoms): 2,072 to 5,404 s each on 4 vCPUs (AMD EPYC, Intel Xeon).", "r²SCAN relaxation in our DFT code, 126 runs (162 atoms): 146 to 1,388 s each on 16 vCPUs (AMD EPYC, Intel Xeon).", "HSE06 single point in our DFT code, 4 runs (162 atoms): 453 to 1,267 s each on 16 vCPUs (AMD EPYC, Intel Xeon)."]}